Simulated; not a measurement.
{"formula": "Zr4NiPd", "space_group": "P4/mcc", "property": "plasma frequency and Fermi velocity", "method": {"name": "r²SCAN", "program": "The DFT code and BoltzTraP2 26.3.1", "known_error": "In our tests on 28 metals, its plasma frequencies missed the measured ones by 13% in the median and were mostly too high, most of all in the magnets Fe and FeSn, at 1.7 and 2.6 times the measured."}, "notes": ["BoltzTraP2 interpolated the bands from 3825 irreducible k-points. The sums over the Fermi surface are at 300 K, without spin–orbit coupling. The plasma frequency is Drude's, unscreened. All electrons are taken to have one mean free path λ, which isn't calculated. Correlations that make electrons heavier are left out."], "values": {"plasma_frequency_eV": 2.54, "rms_fermi_velocity_1e5_m_per_s": 2.14, "resistivity_times_mean_free_path_1e-16_ohm_m2": 17.9, "lowest_plasma_frequency_eV": 2.52, "highest_plasma_frequency_eV": 2.59, "resistivity_times_mean_free_path_along_best_axis_1e-16_ohm_m2": 16.3, "resistivity_times_mean_free_path_along_worst_axis_1e-16_ohm_m2": 18.8}, "structure": {"cell": {"a": 6.572, "c": 5.35}, "sites": [["Zr", "8m", 0.1532, 0.3306, 0], ["Ni", "2a", 0, 0, 0.25], ["Pd", "2c", 0.5, 0.5, 0.25]], "relaxed_in": "r²SCAN", "starting_structure": "a calculated one from the Alexandria database"}, "ground_state": {"method": "r²SCAN", "program": "dft", "energy_above_hull_meV_per_atom": 5, "magnetic_order": "none"}, "notes_on_the_results": {"notes": ["The plasma frequency is 2.52 eV in the ab plane and 2.59 along c, with a root mean square of 2.54. On their own k-mesh, these sums have 1.05 states per eV and atom at the Fermi level.", "The resistivity times λ is 18.8 × 10⁻¹⁶ Ω m² in the ab plane and 16.3 along c, with a harmonic mean of 17.9."]}, "run_times": {"this_property": ["r²SCAN single point with band energies (12 atoms, 180 k-points, bands at 42 k-points): 18 s on 4 vCPUs (AMD EPYC).", "r²SCAN single point with band energies, 14 runs (12 atoms, 180 k-points): from 10 s (bands at 100 k-points) to 38 s (bands at 956 k-points) on 16 vCPUs, summing to 5.8 min.", "BoltzTraP2, band interpolation and Boltzmann transport, 5 runs (12 atoms): from 4 s (13 bands, 42 irreducible k-points) to 22 s (14 bands, 1,452 irreducible k-points) on 4 vCPUs (AMD EPYC), summing to 43 s.", "BoltzTraP2, band interpolation and Boltzmann transport (12 atoms, 14 bands, 3,825 irreducible k-points): 1.9 min on 32 vCPUs (AMD EPYC).", "Together these used 2.7 vCPU-hours."]}}